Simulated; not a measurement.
{"material": "amorphous Tm₀.₇Al₀.₃O₀.₉₁N₀.₃₉ on Si", "family": "amorphous insulators on silicon, germanium and other cubic channels", "design": {"channel": "Si", "host": "Tm", "guest": "Al", "share": 0.3, "nitrogen": 0.3}, "what": "one periodic stack of amorphous Tm₀.₇Al₀.₃O₀.₉₁N₀.₃₉ and Si(001), with two interfaces", "formula": "Al16Tm37N25O58Si88", "method": "A stack is periodic, with two abrupt interfaces on Si(001), and has no native oxide, interlayer, hydrogen or fixed charge. The insulator has just enough extra anions to take the electrons of the faces' cut bonds. The insulator was melted and quenched between the faces by the learned potential PET-MAD, with every mass set to 25 u, under restraints that keep the channel whole, its back bonds free of anions, the anions apart and the film unpolarised. Then r²SCAN relaxed it for up to about eight steps at one k-point, with the channel's inner planes held, and lined up the two sides by the potentials at their atoms. The insulator's edges are medians over 6 cells of the glass alone, which PET-MAD quenched and r²SCAN relaxed. They are from PBE0 with 1/ε∞ of exact exchange, in one snapshot of PET-MAD's zero-point and 300 K vibrations. The channel's edges are HSE06's at r²SCAN's lattice, with the valence edge raised as spin–orbit coupling raises r²SCAN's. The code is our DFT code, but for the channel's lattice and spin–orbit shift and the glass's ε∞, which are VASP's.", "check_against_measurements": {"summary": "This method failed its check, against internal photoemission from one group on 12 channels and photoemission from seven groups on silicon. Between channels, a change in the insulator's conduction edge over the channel's valence edge was 0.68 eV off (root mean square), where 0.5 was allowed and predicting no change gives 0.70. A change of insulator was 0.69 eV off for electrons, against 0.64, and 0.87 for holes, against 0.92. Without silica, both were about twice as far off as predicting no change. Against internal photoemission, the conduction edges of insulators other than silica lay 0.5 eV too low on silicon, on average, and 0.5 eV too high on germanium. Barriers for holes were 0.7 eV too high on average, and Al₂O₃'s and HfO₂'s on silicon 0.9 to 2.3 eV too high. Nine of the alloy channels weren't compared, SiGe among them. The channel's gap, which the barrier for electrons subtracts, is unchecked, as are the density, the permittivity and the bonds.", "properties": {}}, "known_limit": "Where our DFT code holds a lanthanide's 4f shell in the core, it uses pslibrary's PAW files with an added f projector. That projector was set by agreement with VASP, so a repeat in VASP isn't wholly independent.", "caveats": ["The potential feels no long-range field, and it sets where the ions near the interface end up, and so the interface's dipole. Melting eight pairs again in r²SCAN moved their mean barriers by up to 0.7 eV, and the standard errors leave that out.", "A stack has a gap if r²SCAN gives it over 0.3 eV at its one k-point. The others are averaged in, and the mean is unsound if they are the majority.", "The learned potential treated Tm as Lu. DFT has Tm with its 4f shell in the core, so the edges leave out any 4f levels.", "By our own rule, a cell is partly crystallised if its cations' strongest Bragg peak is over half a perfect crystal's. Glassy ones have 0.15 to 0.4 of it, and some lie between.", "The hybrid's gaps of these glasses can miss those of real films by about 2 eV either way. Silica's is 9.9 eV against a measured 8.9 (Afanas'ev and Stesmans, 2000)."], "this_stack": {"electron_barrier_ev": 1.009, "hole_barrier_ev": 2.076, "r2scan_gap_at_one_k_point_ev": 0.935}, "mean_of_all_stacks": {"electron_barrier_ev": 1.471, "hole_barrier_ev": 1.612, "percent_with_a_gap": 70.0}, "partly_crystallised": false, "strongest_bragg_peak_of_the_cations": 0.278, "mean_atom_of_the_channel_faces": {"bonds_to_insulator_anions": 2.0, "bonds_to_insulator_cations": 0.062, "bonds_along_the_face": 0.0, "share_with_under_four_bonds": 0.0}, "largest_force_left_ev_angstrom": 0.132, "quench_ps": 13.8, "structure_from_learned_potential": {"lattice_angstrom": [[10.88, 0.0, 0.0], [0.0, 10.88, 0.0], [0.0, 0.0, 31.294]], "sites_fractional": [["Si", 0.9856, 0.993, 0.4408], ["Si", 0.2586, 0.281, 0.4297], ["Si", 0.0233, 0.524, 0.4315], ["Si", 0.2283, 0.7285, 0.4403], ["Si", 0.5153, 0.0152, 0.4369], ["Si", 0.7083, 0.2356, 0.4458], ["Si", 0.485, 0.4664, 0.4354], ["Si", 0.7668, 0.7906, 0.4311], ["Si", 0.1252, 0.3874, 0.386], ["Si", 0.3699, 0.1236, 0.3935], ["Si", 0.1257, 0.879, 0.3961], ["Si", 0.3766, 0.6246, 0.3952], ["Si", 0.6223, 0.3645, 0.3909], ["Si", 0.8712, 0.137, 0.399], ["Si", 0.6213, 0.8859, 0.3883], ["Si", 0.8699, 0.6301, 0.3923], ["Si", 0.995, 0.2501, 0.3495], ["Si", 0.2489, 0.9977, 0.3495], ["Si", 0.0024, 0.7534, 0.3495], ["Si", 0.2565, 0.5077, 0.3463], ["Si", 0.4957, 0.2449, 0.3476], ["Si", 0.757, 0.0099, 0.3491], ["Si", 0.4985, 0.7501, 0.3487], ["Si", 0.7482, 0.4976, 0.3493], ["Si", 0.125, 0.125, 0.3042], ["Si", 0.375, 0.375, 0.3042], ["Si", 0.125, 0.625, 0.3042], ["Si", 0.375, 0.875, 0.3042], ["Si", 0.625, 0.125, 0.3042], ["Si", 0.875, 0.375, 0.3042], ["Si", 0.625, 0.625, 0.3042], ["Si", 0.875, 0.875, 0.3042], ["Si", 0.0, 0.0, 0.2607], ["Si", 0.25, 0.25, 0.2607], ["Si", 0.0, 0.5, 0.2607], ["Si", 0.25, 0.75, 0.2607], ["Si", 0.5, 0.0, 0.2607], ["Si", 0.75, 0.25, 0.2607], ["Si", 0.5, 0.5, 0.2607], ["Si", 0.75, 0.75, 0.2607], ["Si", 0.125, 0.375, 0.2173], ["Si", 0.375, 0.125, 0.2173], ["Si", 0.125, 0.875, 0.2173], ["Si", 0.375, 0.625, 0.2173], ["Si", 0.625, 0.375, 0.2173], ["Si", 0.875, 0.125, 0.2173], ["Si", 0.625, 0.875, 0.2173], ["Si", 0.875, 0.625, 0.2173], ["Si", 0.0, 0.25, 0.1738], ["Si", 0.25, 0.0, 0.1738], ["Si", 0.0, 0.75, 0.1738], ["Si", 0.25, 0.5, 0.1738], ["Si", 0.5, 0.25, 0.1738], ["Si", 0.75, 0.0, 0.1738], ["Si", 0.5, 0.75, 0.1738], ["Si", 0.75, 0.5, 0.1738], ["Si", 0.125, 0.125, 0.1304], ["Si", 0.375, 0.375, 0.1304], ["Si", 0.125, 0.625, 0.1304], ["Si", 0.375, 0.875, 0.1304], ["Si", 0.625, 0.125, 0.1304], ["Si", 0.875, 0.375, 0.1304], ["Si", 0.625, 0.625, 0.1304], ["Si", 0.875, 0.875, 0.1304], ["Si", 0.0001, 0.9987, 0.089], ["Si", 0.2516, 0.247, 0.0873], ["Si", 0.0029, 0.4955, 0.0857], ["Si", 0.2556, 0.7428, 0.0846], ["Si", 0.5066, 0.9936, 0.0859], ["Si", 0.7531, 0.2468, 0.0858], ["Si", 0.4934, 0.5018, 0.0851], ["Si", 0.7518, 0.7488, 0.0863], ["Si", 0.1315, 0.371, 0.0421], ["Si", 0.3731, 0.1138, 0.0453], ["Si", 0.1212, 0.8707, 0.0467], ["Si", 0.3712, 0.6189, 0.0343], ["Si", 0.6182, 0.3679, 0.0448], ["Si", 0.8799, 0.1155, 0.0431], ["Si", 0.6365, 0.8757, 0.0398], ["Si", 0.866, 0.6106, 0.0431], ["Si", 0.0182, 0.2283, 0.0012], ["Si", 0.2193, 0.0168, 0.0034], ["Si", 0.9868, 0.7492, 0.0059], ["Si", 0.2772, 0.4435, 0.9898], ["Si", 0.4907, 0.2416, 0.0021], ["Si", 0.7968, 0.9675, 0.994], ["Si", 0.5197, 0.7448, 0.996], ["Si", 0.7044, 0.518, 0.0001], ["O", 0.121, 0.6249, 0.4537], ["N", 0.5531, 0.7498, 0.8068], ["Tm", 0.1246, 0.7481, 0.7195], ["Tm", 0.1663, 0.8204, 0.9147], ["Tm", 0.667, 0.9435, 0.6859], ["Tm", 0.6499, 0.4113, 0.6081], ["Tm", 0.8043, 0.5655, 0.4933], ["N", 0.7329, 0.3111, 0.4928], ["Tm", 0.0383, 0.4783, 0.6978], ["O", 0.1321, 0.6336, 0.8873], ["Tm", 0.8678, 0.4323, 0.7907], ["Tm", 0.8852, 0.6739, 0.8861], ["O", 0.3299, 0.1742, 0.8979], ["O", 0.733, 0.2382, 0.6297], ["N", 0.5006, 0.0267, 0.5712], ["N", 0.1954, 0.5623, 0.7265], ["O", 0.469, 0.8737, 0.7247], ["N", 0.6043, 0.1212, 0.4625], ["O", 0.1779, 0.4303, 0.6529], ["Tm", 0.5063, 0.7196, 0.4804], ["Al", 0.4077, 0.8694, 0.6714], ["O", 0.2221, 0.6278, 0.8158], ["Tm", 0.1641, 0.2633, 0.6214], ["O", 0.4136, 0.6532, 0.8786], ["Al", 0.0853, 0.0572, 0.5441], ["O", 0.5016, 0.0503, 0.6707], ["O", 0.038, 0.3695, 0.758], ["Tm", 0.886, 0.8998, 0.5191], ["O", 0.2967, 0.2568, 0.7525], ["O", 0.5655, 0.3157, 0.7123], ["O", 0.0558, 0.6899, 0.9621], ["O", 0.4833, 0.3836, 0.8838], ["Tm", 0.3587, 0.9176, 0.5357], ["Tm", 0.2315, 0.454, 0.7798], ["O", 0.5445, 0.8205, 0.6398], ["O", 0.3101, 0.9597, 0.635], ["O", 0.0234, 0.0995, 0.8848], ["O", 0.5031, 0.1735, 0.7991], ["N", 0.2525, 0.3512, 0.559], ["O", 0.5143, 0.7652, 0.5469], ["O", 0.8033, 0.2294, 0.792], ["O", 0.8925, 0.85, 0.9848], ["N", 0.7264, 0.5107, 0.5543], ["N", 0.9223, 0.6181, 0.8213], ["Tm", 0.6507, 0.2523, 0.8383], ["Al", 0.0782, 0.5487, 0.9321], ["N", 0.0262, 0.0197, 0.492], ["O", 0.8423, 0.9873, 0.6569], ["Al", 0.9845, 0.0236, 0.6858], ["O", 0.4174, 0.477, 0.804], ["O", 0.4563, 0.9242, 0.4739], ["Al", 0.4376, 0.2809, 0.9241], ["O", 0.0384, 0.51, 0.5594], ["Tm", 0.3447, 0.234, 0.5176], ["Tm", 0.3009, 0.4983, 0.8745], ["Tm", 0.3163, 0.1919, 0.8233], ["O", 0.0293, 0.206, 0.5675], ["Al", 0.9545, 0.8473, 0.6254], ["Tm", 0.7664, 0.6273, 0.6884], ["O", 0.0546, 0.7179, 0.6088], ["Tm", 0.4271, 0.6838, 0.603], ["O", 0.8068, 0.7599, 0.6244], ["Al", 0.4217, 0.0773, 0.6207], ["O", 0.1872, 0.2539, 0.4748], ["O", 0.1341, 0.1334, 0.9848], ["O", 0.9674, 0.4572, 0.4738], ["N", 0.9983, 0.9532, 0.5799], ["Tm", 0.883, 0.1201, 0.6052], ["Tm", 0.8715, 0.763, 0.7722], ["Tm", 0.3634, 0.7609, 0.8279], ["Tm", 0.7526, 0.2765, 0.6959], ["N", 0.3919, 0.3435, 0.9772], ["O", 0.586, 0.0386, 0.8808], ["Al", 0.6173, 0.4148, 0.5187], ["N", 0.0251, 0.1848, 0.6711], ["O", 0.9547, 0.0484, 0.743], ["Tm", 0.0188, 0.9833, 0.8262], ["Al", 0.5548, 0.7526, 0.7481], ["N", 0.8168, 0.9473, 0.8084], ["Al", 0.3948, 0.3658, 0.5916], ["O", 0.5322, 0.6091, 0.7209], ["O", 0.0676, 0.8103, 0.7853], ["O", 0.2834, 0.7523, 0.4892], ["N", 0.3057, 0.7307, 0.6624], ["N", 0.965, 0.2642, 0.9512], ["Tm", 0.6354, 0.8797, 0.5822], ["Tm", 0.8834, 0.5924, 0.5909], ["Tm", 0.5794, 0.5794, 0.8561], ["O", 0.2009, 0.3416, 0.8474], ["Tm", 0.4222, 0.987, 0.9218], ["O", 0.7035, 0.7402, 0.4769], ["N", 0.9436, 0.6574, 0.7158], ["Al", 0.0763, 0.6918, 0.8288], ["N", 0.8708, 0.8893, 0.4482], ["N", 0.5234, 0.3141, 0.5538], ["N", 0.4621, 0.496, 0.6213], ["O", 0.4807, 0.8288, 0.9558], ["O", 0.7079, 0.7897, 0.7278], ["O", 0.919, 0.7045, 0.5283], ["Tm", 0.1144, 0.6802, 0.5429], ["Al", 0.8097, 0.0767, 0.7705], ["Tm", 0.0735, 0.3526, 0.5238], ["O", 0.7047, 0.7169, 0.8803], ["O", 0.2509, 0.9495, 0.9579], ["O", 0.6796, 0.44, 0.8186], ["O", 0.2662, 0.7789, 0.576], ["N", 0.0709, 0.8862, 0.6699], ["O", 0.3041, 0.8929, 0.8732], ["Al", 0.1931, 0.8275, 0.6287], ["O", 0.0221, 0.8238, 0.8688], ["Al", 0.8437, 0.366, 0.9289], ["O", 0.1644, 0.0913, 0.7999], ["Tm", 0.5661, 0.4561, 0.7595], ["Tm", 0.6321, 0.1491, 0.532], ["Al", 0.8958, 0.1346, 0.9177], ["Tm", 0.1057, 0.1926, 0.7425], ["Tm", 0.6638, 0.8832, 0.8464], ["O", 0.7607, 0.0165, 0.5567], ["O", 0.9356, 0.4961, 0.9127], ["O", 0.6973, 0.096, 0.7282], ["N", 0.5532, 0.5241, 0.4798], ["Tm", 0.4754, 0.1592, 0.7309], ["O", 0.3607, 0.2275, 0.6257], ["N", 0.5321, 0.1655, 0.9548], ["O", 0.7355, 0.448, 0.9564], ["Tm", 0.1448, 0.2466, 0.9099], ["N", 0.789, 0.0286, 0.9447], ["O", 0.7679, 0.4535, 0.733], ["O", 0.8119, 0.484, 0.6453], ["Al", 0.6655, 0.1218, 0.9236], ["O", 0.3766, 0.3635, 0.4512], ["O", 0.6167, 0.6321, 0.9841], ["N", 0.7684, 0.2402, 0.8964], ["N", 0.2041, 0.446, 0.9402], ["Tm", 0.334, 0.5381, 0.6793], ["O", 0.2469, 0.0744, 0.5422]]}, "structure_after_r2scan": {"lattice_angstrom": [[10.88, 0.0, 0.0], [0.0, 10.88, 0.0], [0.0, 0.0, 31.294]], "sites_fractional": [["Si", 0.9851, 0.9946, 0.4397], ["Si", 0.2579, 0.2856, 0.4288], ["Si", 0.0211, 0.5288, 0.4301], ["Si", 0.2284, 0.7313, 0.4397], ["Si", 0.5143, 0.0198, 0.4367], ["Si", 0.7083, 0.2401, 0.4457], ["Si", 0.4849, 0.4715, 0.4359], ["Si", 0.7665, 0.7925, 0.4304], ["Si", 0.1231, 0.3899, 0.3855], ["Si", 0.3682, 0.126, 0.3936], ["Si", 0.1255, 0.8813, 0.396], ["Si", 0.3766, 0.6269, 0.3951], ["Si", 0.6211, 0.3681, 0.3915], ["Si", 0.8707, 0.1402, 0.3997], ["Si", 0.6201, 0.889, 0.3883], ["Si", 0.8684, 0.6332, 0.3912], ["Si", 0.9945, 0.2498, 0.3491], ["Si", 0.2494, 0.9982, 0.349], ["Si", 0.0034, 0.7547, 0.349], ["Si", 0.2569, 0.5085, 0.346], ["Si", 0.4965, 0.2465, 0.3478], ["Si", 0.758, 0.0116, 0.349], ["Si", 0.4996, 0.7515, 0.3485], ["Si", 0.7481, 0.4977, 0.3489], ["Si", 0.125, 0.125, 0.3042], ["Si", 0.375, 0.375, 0.3042], ["Si", 0.125, 0.625, 0.3042], ["Si", 0.375, 0.875, 0.3042], ["Si", 0.625, 0.125, 0.3042], ["Si", 0.875, 0.375, 0.3042], ["Si", 0.625, 0.625, 0.3042], ["Si", 0.875, 0.875, 0.3042], ["Si", 0.0, 0.0, 0.2607], ["Si", 0.25, 0.25, 0.2607], ["Si", 0.0, 0.5, 0.2607], ["Si", 0.25, 0.75, 0.2607], ["Si", 0.5, 0.0, 0.2607], ["Si", 0.75, 0.25, 0.2607], ["Si", 0.5, 0.5, 0.2607], ["Si", 0.75, 0.75, 0.2607], ["Si", 0.125, 0.375, 0.2173], ["Si", 0.375, 0.125, 0.2173], ["Si", 0.125, 0.875, 0.2173], ["Si", 0.375, 0.625, 0.2173], ["Si", 0.625, 0.375, 0.2173], ["Si", 0.875, 0.125, 0.2173], ["Si", 0.625, 0.875, 0.2173], ["Si", 0.875, 0.625, 0.2173], ["Si", 0.0, 0.25, 0.1738], ["Si", 0.25, 0.0, 0.1738], ["Si", 0.0, 0.75, 0.1738], ["Si", 0.25, 0.5, 0.1738], ["Si", 0.5, 0.25, 0.1738], ["Si", 0.75, 0.0, 0.1738], ["Si", 0.5, 0.75, 0.1738], ["Si", 0.75, 0.5, 0.1738], ["Si", 0.125, 0.125, 0.1304], ["Si", 0.375, 0.375, 0.1304], ["Si", 0.125, 0.625, 0.1304], ["Si", 0.375, 0.875, 0.1304], ["Si", 0.625, 0.125, 0.1304], ["Si", 0.875, 0.375, 0.1304], ["Si", 0.625, 0.625, 0.1304], ["Si", 0.875, 0.875, 0.1304], ["Si", 0.0011, 0.9976, 0.0887], ["Si", 0.2521, 0.2454, 0.0873], ["Si", 0.0017, 0.4966, 0.0856], ["Si", 0.2546, 0.7438, 0.0847], ["Si", 0.5072, 0.9931, 0.0857], ["Si", 0.7547, 0.2464, 0.0859], ["Si", 0.4942, 0.502, 0.0855], ["Si", 0.7515, 0.7499, 0.0855], ["Si", 0.1317, 0.3714, 0.0427], ["Si", 0.3735, 0.1116, 0.0445], ["Si", 0.1222, 0.8711, 0.0452], ["Si", 0.37, 0.62, 0.0349], ["Si", 0.6218, 0.3707, 0.0454], ["Si", 0.8803, 0.1135, 0.0424], ["Si", 0.6358, 0.8774, 0.0381], ["Si", 0.8679, 0.6134, 0.0417], ["Si", 0.0205, 0.2285, 0.0023], ["Si", 0.2194, 0.0159, 0.001], ["Si", 0.9893, 0.7511, 0.0035], ["Si", 0.2793, 0.4448, 0.9917], ["Si", 0.4933, 0.2446, 0.0042], ["Si", 0.7991, 0.9666, 0.9925], ["Si", 0.514, 0.7464, 0.9958], ["Si", 0.7025, 0.5232, 0.9997], ["O", 0.1206, 0.6277, 0.4527], ["N", 0.575, 0.7553, 0.81], ["Tm", 0.119, 0.7526, 0.7197], ["Tm", 0.2244, 0.7958, 0.9129], ["Tm", 0.6659, 0.9696, 0.6877], ["Tm", 0.6455, 0.4172, 0.6117], ["Tm", 0.8026, 0.5695, 0.4942], ["N", 0.7308, 0.3145, 0.4935], ["Tm", 0.007, 0.4817, 0.7047], ["O", 0.1407, 0.6208, 0.8871], ["Tm", 0.8825, 0.4251, 0.8014], ["Tm", 0.9049, 0.6893, 0.892], ["O", 0.3369, 0.1825, 0.9001], ["O", 0.7356, 0.2463, 0.6315], ["N", 0.4966, 0.0319, 0.5746], ["N", 0.1821, 0.5609, 0.7266], ["O", 0.4638, 0.87, 0.7289], ["N", 0.6047, 0.1249, 0.4614], ["O", 0.1313, 0.4409, 0.6506], ["Tm", 0.5065, 0.7239, 0.4812], ["Al", 0.4053, 0.8592, 0.6757], ["O", 0.232, 0.6347, 0.8154], ["Tm", 0.1504, 0.2707, 0.6205], ["O", 0.4098, 0.6678, 0.8787], ["Al", 0.082, 0.0621, 0.5429], ["O", 0.5041, 0.0748, 0.6741], ["O", 0.0468, 0.3678, 0.7646], ["Tm", 0.8807, 0.9029, 0.5184], ["O", 0.2996, 0.2667, 0.7523], ["O", 0.5793, 0.3371, 0.7138], ["O", 0.0604, 0.6911, 0.9602], ["O", 0.4877, 0.3937, 0.8858], ["Tm", 0.3573, 0.9231, 0.5358], ["Tm", 0.2391, 0.457, 0.7792], ["O", 0.5468, 0.8248, 0.6442], ["O", 0.3152, 0.9611, 0.6415], ["O", 0.0275, 0.1134, 0.8845], ["O", 0.5038, 0.1857, 0.8005], ["N", 0.2492, 0.3563, 0.5584], ["O", 0.5135, 0.7723, 0.5477], ["O", 0.8074, 0.2289, 0.8005], ["O", 0.8905, 0.8469, 0.9819], ["N", 0.7264, 0.5127, 0.5564], ["N", 0.931, 0.6247, 0.8258], ["Tm", 0.6482, 0.2617, 0.8418], ["Al", 0.0843, 0.5457, 0.933], ["N", 0.0241, 0.0234, 0.491], ["O", 0.8394, 0.9981, 0.6568], ["Al", 0.9807, 0.0305, 0.6867], ["O", 0.4302, 0.4928, 0.8018], ["O", 0.4578, 0.9303, 0.4747], ["Al", 0.4432, 0.2914, 0.9266], ["O", 0.0388, 0.5167, 0.5574], ["Tm", 0.3424, 0.2387, 0.517], ["Tm", 0.3069, 0.5022, 0.8735], ["Tm", 0.3194, 0.189, 0.8259], ["O", 0.0242, 0.2115, 0.5667], ["Al", 0.9567, 0.855, 0.624], ["Tm", 0.7616, 0.6671, 0.6839], ["O", 0.0551, 0.7252, 0.6084], ["Tm", 0.4259, 0.6886, 0.6044], ["O", 0.8087, 0.7703, 0.6231], ["Al", 0.4177, 0.0837, 0.6247], ["O", 0.186, 0.2595, 0.474], ["O", 0.1368, 0.1364, 0.9838], ["O", 0.9639, 0.4628, 0.4724], ["N", 0.9955, 0.9595, 0.5786], ["Tm", 0.8771, 0.1253, 0.6041], ["Tm", 0.8729, 0.7662, 0.7766], ["Tm", 0.3771, 0.7695, 0.8228], ["Tm", 0.7661, 0.2821, 0.6981], ["N", 0.396, 0.3476, 0.9799], ["O", 0.5899, 0.0566, 0.8815], ["Al", 0.6172, 0.418, 0.5203], ["N", 0.0177, 0.1933, 0.6726], ["O", 0.954, 0.056, 0.7444], ["Tm", 0.032, 0.9842, 0.8297], ["Al", 0.5771, 0.771, 0.7513], ["N", 0.8284, 0.9517, 0.8139], ["Al", 0.3909, 0.367, 0.591], ["O", 0.5903, 0.6301, 0.7232], ["O", 0.0699, 0.813, 0.786], ["O", 0.282, 0.7567, 0.4889], ["N", 0.2993, 0.7285, 0.6628], ["N", 0.9668, 0.2694, 0.953], ["Tm", 0.6325, 0.8854, 0.5844], ["Tm", 0.8878, 0.5938, 0.5922], ["Tm", 0.5898, 0.5914, 0.862], ["O", 0.2104, 0.3442, 0.8471], ["Tm", 0.4286, 0.003, 0.9233], ["O", 0.7036, 0.7431, 0.4765], ["N", 0.9355, 0.6714, 0.7169], ["Al", 0.0868, 0.695, 0.83], ["N", 0.8726, 0.8888, 0.447], ["N", 0.5209, 0.3178, 0.555], ["N", 0.4493, 0.4984, 0.6221], ["O", 0.4643, 0.8241, 0.9544], ["O", 0.7197, 0.8284, 0.7305], ["O", 0.9154, 0.7089, 0.5296], ["Tm", 0.1129, 0.6896, 0.5419], ["Al", 0.8144, 0.0817, 0.7753], ["Tm", 0.0698, 0.3573, 0.5219], ["O", 0.7193, 0.7258, 0.8854], ["O", 0.2496, 0.9531, 0.9543], ["O", 0.6887, 0.452, 0.8236], ["O", 0.2652, 0.7886, 0.577], ["N", 0.0687, 0.895, 0.669], ["O", 0.3328, 0.9078, 0.8692], ["Al", 0.1939, 0.8339, 0.6301], ["O", 0.0625, 0.8254, 0.871], ["Al", 0.8464, 0.3727, 0.9307], ["O", 0.1724, 0.0905, 0.7988], ["Tm", 0.5913, 0.4751, 0.7618], ["Tm", 0.6298, 0.1535, 0.5315], ["Al", 0.8999, 0.1416, 0.9179], ["Tm", 0.1095, 0.1964, 0.7433], ["Tm", 0.6755, 0.8932, 0.8531], ["O", 0.7558, 0.0206, 0.5572], ["O", 0.9385, 0.5011, 0.9144], ["O", 0.7019, 0.1114, 0.7329], ["N", 0.5524, 0.5274, 0.4809], ["Tm", 0.4792, 0.1856, 0.7322], ["O", 0.3488, 0.2342, 0.6274], ["N", 0.5379, 0.1727, 0.9565], ["O", 0.7323, 0.4538, 0.9556], ["Tm", 0.1509, 0.25, 0.9133], ["N", 0.792, 0.0299, 0.943], ["O", 0.8057, 0.4384, 0.7397], ["O", 0.8024, 0.5003, 0.6493], ["Al", 0.6714, 0.1329, 0.9252], ["O", 0.3759, 0.3675, 0.4505], ["O", 0.6117, 0.6345, 0.983], ["N", 0.7729, 0.2488, 0.8983], ["N", 0.2118, 0.4454, 0.9412], ["Tm", 0.2928, 0.5272, 0.6721], ["O", 0.2435, 0.0795, 0.5424]]}, "definitions": "The barrier for holes is the channel's valence edge less the insulator's, and that for electrons is the insulator's conduction edge less the channel's. By our own rule, the glass's valence edge passes over one filled level for every 20 anions, which in oxides usually puts it 0.2 to 0.7 eV under the highest, and with nitrogen can put it further. Its conduction edge passes over up to as many empty levels that are spread over fewer than ten atoms.", "run_times": ["r²SCAN and HSE06 on the channel's crystal in our DFT code (8 atoms): 26 s on 16 vCPUs (Intel Xeon).", "melt, quench and vibrations of the glass with PET-MAD, 6 runs (106 atoms): 1,789 to 2,173 s each on 4 vCPUs (AMD EPYC).", "r²SCAN relaxation of the glass in our DFT code, 6 runs (106 atoms): 152 to 330 s each on 16 vCPUs (AMD EPYC, Intel Xeon).", "levels of the glass in our DFT code, once with HSE06 and twice with dielectric-dependent PBE0, 6 runs (106 atoms): 190 to 588 s each on 16 vCPUs (AMD EPYC, Intel Xeon).", "melt and quench of the insulator on the channel with PET-MAD, 10 runs (224 atoms): 635 to 2,392 s each on 16 vCPUs (AMD EPYC, Intel Xeon).", "r²SCAN relaxation of the stack in our DFT code, 10 runs (224 atoms): 173 to 443 s each on 16 vCPUs (AMD EPYC, Intel Xeon)."]}